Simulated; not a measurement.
{"formula": "CuGa2Al6", "space_group": "Immm", "property": "electric field gradients and quadrupole couplings", "method": {"name": "r²SCAN", "program": "dft", "known_error": "In our tests on 74 crystals, 83 quadrupole couplings of various elements lay typically 10% from the measured ones, and within 25% four times in five, though small ones can be far off."}, "notes": ["The gradients are for atoms at rest. Vzz is the tensor's principal value of largest size. A coupling is the size of eQVzz/h, for the isotope's tabulated quadrupole moment Q (Stone, IAEA, INDC(NDS)-0833, 2021). A site's number counts its element's sites in the structure's order."], "caution": "Some of these results are doubtful; see the notes after them.", "structure": {"cell": {"a": 4.213, "b": 5.978, "c": 12.589}, "sites": [["Cu", "2a", 0, 0, 0], ["Ga", "4i", 0, 0, 0.3333], ["Al", "4h", 0, 0.2684, 0.5], ["Al", "8l", 0, 0.2411, 0.1587]], "relaxed_in": "r²SCAN", "starting_structure": "a calculated one from the Alexandria database"}, "values": {"sites": {"Cu": {"Vzz_1e21_V_per_m2": 0.38, "asymmetry": 0.44, "Vzz_axis": "along c", "isotope": "63Cu", "quadrupole_coupling_size_MHz": 2.03, "highest_NQR_line_MHz": 1.05}, "Ga": {"Vzz_1e21_V_per_m2": 0.24, "asymmetry": 0.98, "isotope": "69Ga", "quadrupole_coupling_size_MHz": 0.991, "highest_NQR_line_MHz": 0.57}, "Al1": {"Vzz_1e21_V_per_m2": -1.36, "asymmetry": 0.71, "isotope": "27Al", "quadrupole_coupling_size_MHz": 4.83, "highest_NQR_line_MHz": 1.34}, "Al2": {"Vzz_1e21_V_per_m2": -1.39, "asymmetry": 0.06, "isotope": "27Al", "quadrupole_coupling_size_MHz": 4.94, "highest_NQR_line_MHz": 1.48}}}, "ground_state": {"method": "r²SCAN", "program": "dft", "energy_above_hull_meV_per_atom": 43, "magnetic_order": "none"}, "notes_on_the_results": {"notes": ["By Löwdin's projections, Cu's d orbitals hold 9.65 electrons, and dxy + dx²−y² − (dxz + dyz)/2 − dz² is +0.01, with z along the axis of Vzz. These counts move charge from anions to cations, so they compare only between sites with like neighbours, and to about 0.03 electron. A positive imbalance makes Vzz more positive, but uneven p orbitals, which aren't counted, often outweigh it.", "At Ga, Al1 and Al2, a coarser mesh of k-points may change the gradient by up to a quarter, or by 0.04 × 10²¹ V/m² where it is small.", "Where the asymmetry is near 1, Vzz's sign and axis say little.", "The remaining notes are on the crystal's structure and ground state.", "The crystal's relaxation began in space group C2/m with 9 atoms in the primitive cell, and ended within 0.03 Å of the higher symmetry of space group Immm."]}, "run_times": {"this_property": ["r²SCAN single point with electric field gradients, 2 runs (9 atoms): 8 s (1,125 k-points) and 13 s (2,560 k-points) on 16 vCPUs (AMD EPYC).", "r²SCAN single point (9 atoms, 540 k-points): 15 s on 4 vCPUs (AMD EPYC).", "Together these used 6.6 vCPU-minutes."]}}